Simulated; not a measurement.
{"fragment": "Cl", "formula": "Cl", "covered_by": "O*, 3 in the cell, or 2.4 a nm²", "face": "tetragonal WSi₂(112)", "about": "Part of a network of reactions for the thermal atomic layer deposition of WSi2 on itself. The slab was cut from the crystal at rev-vdW-DF2's lattice (a = 3.226, c = 7.858 Å), and is 8.4 Å thick, with its lowest 57% of atoms held and Si outermost. In rev-vdW-DF2 it had the lowest surface energy of 19 endings of 9 low-index faces that aren't polar, each in its smallest cell, at chemical potentials midway between those of the film's equilibria with its two neighbouring solids. In rev-vdW-DF2's tests of this slab with Cl, CO and an adatom, a finer k-mesh than the energies' moved an energy of adsorption by up to 0.005 eV (0.3%), a wider cell (where the site was the same) by 0.04 eV (2.4%), and more held layers by 0.09 eV (5.5%), where the percentages are of those energies' mean size. Its outer atoms shift off their symmetric places, in patterns that lie within 0.02 eV a cell of one another. The film is taken to be this form of the crystal, though it may grow in another, or be amorphous.", "method": "Plane-wave PAW DFT in our DFT code. rev-vdW-DF2 made the structures and vibrations, from starts that learned potentials proposed, and r²SCAN+rVV10, optB88-vdW and RPBE are single points on those structures. optB88-vdW is close kin to rev-vdW-DF2, so their agreement shows little. RPBE has no dispersion, so it binds large fragments too weakly, to the slab and to each other. A star marks what is adsorbed. Energies are electronic, with no zero-point energy unless they say so. PET-MAD ran with D3 dispersion. The slab is W24Si60, with its lowest 48 atoms held, in a cell of 1.24 nm² by 25 Å, with a dipole correction. Its k-mesh is 2×2 shifted for structures and 3×3 for energies, which are extrapolated from a Gaussian smearing of 0.2 eV. Each energy had a search for lower electronic states. rev-vdW-DF2's also tested for a magnet, and the other methods have spin only where it found one. In a bond or a structure the slab's atoms are marked (s) and the layer's (l), and z is from the slab's highest atom under the layer alone. Atoms count as bonded within 1.22 times the sum of their covalent radii plus 0.1 Å, and hollows of different stacking aren't told apart. Wavenumbers are with the slab held still, so by the reduced mass the stretch of a bond to one of its atoms is too low, by up to about half where that atom is much the lighter. The layer is held still too, so the stretch of a heavy atom's bond to one of its light atoms can be several times too low. The layer's copies are spectators, and whatever the equation names is added to them. Every structure has that same count, which stay whole on the slab but are arranged anew, and its energy is taken against the layer alone, as its own search arranged it, which needn't be the lowest way. What is added can squeeze the spectators into the rest of a small cell, which can cost more than on a wide face at this coverage. Only a metal atom that is added, bare or in a complex, may bond to spectators, and not if one of its ligands is their like. Any other bond to one counts as another species, and so as another step. Whether such a layer would form, or last at a process's temperature, isn't tested here.", "the_layer_alone_in_rev-vdW-DF2": {"copies_by_their_bonds": {"O to 2 Si": 2, "O to 2 Si and 1 W": 1}}, "known_errors": ["Against 9 binding energies of H, O and small molecules on Ru, Rh and Ir, derived from measurements, the mean absolute error was 0.33 eV (29% of the mean size) in rev-vdW-DF2, 0.49 (43%) in r²SCAN+rVV10, 0.33 (29%) in optB88-vdW and 0.29 (25%) in RPBE. In rev-vdW-DF2, all of them were too strong. RPBE's error is mostly that of NH₃ and two alkanes, which it binds too weakly or not at all. In rev-vdW-DF2, 7 differences between them of over 0.2 eV (0.61 on average) were 25% off, and 100% had the right sign. So rev-vdW-DF2 missed our pass mark (0.2 eV and 25%, with differences under 50% off and 85% right in sign). Trends between faces are barely tested. No measured case had a halogen, a precursor or a large ligand, or was on Mo or a compound.", "That check is of clean faces. Among spectators only two values were checked, water's binding among O on Ru and CO's barrier to burning among O on Rh (with 0.44 of a layer, against the measured 0.5), and the mean absolute error was 0.18 eV (20% of the mean size) in rev-vdW-DF2, 0.33 (37%) in r²SCAN+rVV10, 0.18 (21%) in optB88-vdW and 0.27 (30%) in RPBE. These are too few for a pass.", "A lower arrangement may exist. A fragment that is no step's reactant has seldom had such a start.", "Of 161 random states and tops on covered faces, a search twice as long from another seed found one lower by over 0.1 eV for 29 (18%), by 1.12 eV at most, and only a higher one for 25. It found one for 1 of the 2 that had none.", "In 14 random cases with no spin in the narrower cells, VASP's r²SCAN+rVV10 gave the saddles' heights over their two ends within 0.008 eV of this program's on average (1.0% of their mean size), and 0.04 eV at worst."], "search": "The learned potential PET-MAD relaxed 68 starts, and then 32 changes to the lowest. Another learned potential relaxed the lowest again. DFT relaxed 3 of the proposed structures.", "reaction": "Cl(g) → Cl*", "its_energy_eV": {"covered": {"rev-vdW-DF2": -3.88, "r²SCAN+rVV10": -3.96, "optB88-vdW": -3.99, "RPBE": -3.5, "range": "0.49 eV, 13% of their mean size (0.11 eV without RPBE)", "signs": "agree"}, "clean": {"rev-vdW-DF2": -3.82, "r²SCAN+rVV10": -3.93, "optB88-vdW": -3.8, "RPBE": -3.49}}, "rise_from_the_clean_face_eV": {"rev-vdW-DF2": -0.07, "r²SCAN+rVV10": -0.03, "optB88-vdW": -0.19, "RPBE": -0.01, "range": "0.18 eV, of values near zero (0.16 eV without RPBE)", "signs": "too near zero to tell"}, "in_rev-vdW-DF2": {"bonded": "Cl to 1 Si", "bonded_on_the_clean_face": "Cl to 1 Si", "bonds_to_the_slab_Å": {"Cl1–Si(s)": [2.1]}, "bader_charge_e": -0.75, "work_function_eV": {"the_layer_alone": 4.71, "with_it": 4.96}, "to_the_nearest_spectators_Å": ["Cl1–O(l) 2.92", "Cl1–O(l) 3.04", "Cl1–O(l) 4.97"], "structure_Å": "Cl1 0.00 0.00 2.16; Si(s) 1.12 0.66 0.52; O(l) 0.28 2.16 0.23; O(l) 2.61 1.17 1.13; O(l) -1.01 4.63 0.68"}, "notes_on_the_results": {"doubts": ["Cl*, with the layer, moves an atom of the slab by about 1.36 Å, so it doesn't simply lie on the face as that was cut."]}, "run_times": ["a search for a fragment's layers with the learned potential PET-MAD (113 atoms): 4,256 s on 16 vCPUs (AMD EPYC).", "anneals by molecular dynamics, and relaxations with a learned potential, and not DFT (87 atoms): 107 s on one shared H100.", "relaxations with a learned potential, and not DFT, 2 runs (87 to 88 atoms): 1 to 2 s each on one shared H100.", "rev-vdW-DF2 relaxation of a slab in our DFT code, 8 runs (87 to 88 atoms): 78 to 189 s each on 16 vCPUs (AMD EPYC, Intel Xeon).", "rev-vdW-DF2 single point on a slab in our DFT code, with a search for lower electronic states, 3 runs (87 to 88 atoms): 28 to 337 s each on 16 vCPUs (AMD EPYC, Intel Xeon).", "a search for a fragment's poses with the learned potential PET-MAD (85 atoms): 104 s on 16 vCPUs (AMD EPYC).", "a search for a fragment's poses among spectators with the learned potential PET-MAD (88 atoms): 231 s on 16 vCPUs (Intel Xeon).", "r²SCAN+rVV10 single point on a slab in our DFT code, with a search for lower electronic states, 2 runs (87 to 88 atoms): 145 to 253 s each on 16 vCPUs (AMD EPYC, Intel Xeon).", "optB88-vdW single point on a slab in our DFT code, with a search for lower electronic states, 2 runs (87 to 88 atoms): 54 to 108 s each on 16 vCPUs (AMD EPYC, Intel Xeon).", "RPBE single point on a slab in our DFT code, with a search for lower electronic states, 2 runs (87 to 88 atoms): 52 to 56 s each on 16 vCPUs (AMD EPYC).", "rev-vdW-DF2 force constants of an adsorbate by finite differences in our DFT code (88 atoms): 91 s on 16 vCPUs (AMD EPYC)."]}